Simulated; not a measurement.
{"formula": "Sc2Cu4Zn5", "space_group": "Fmmm", "property": "orbital make-up of the electronic states", "method": {"name": "r²SCAN, with Löwdin's projections of the states", "program": "our DFT code", "known_error": "In our tests on 61 crystals, our DFT code and VASP agreed within 0.05 eV on a centre and 1 point on a share nine times in ten, but another choice of orbitals often changes a share by 10 to 60% of itself, and typically moves a centre by 0.1 eV, or by 0.3 for an early metal's d and 0.7 for a metal's p."}, "notes": ["Our DFT code projects the states on free atoms' orbitals, made orthogonal by Löwdin's method, and our own script averages over energy, so counts and shares are approximate.", "A shell's centre is the mean energy of the middle 80% of its filled states, over all its element's atoms, and its marks are the means around their 10% and 90% points. Its count includes its share of the bonds, so a formally empty shell has one too.", "In our tests against measurement (in arXiv:1505.05245 and arXiv:2007.11150), r²SCAN put the d states of Zn and Cd 1.6 to 3.2 eV too high.", "Energies are from the Fermi level, and states are counted down to −12 eV, or −17 for Sc 3d and Zn 3d. A shell may have gaps between its marks, so its centre is a mean and needn't be a level. Weight in a distant band can pull a mark far out, and the centre too.", "Densities of states are of both spins, and are converged to about 5%, except beside narrow peaks and in dips. Those at the Fermi level are averaged over about 0.1 eV, so beside a steep edge they take in its tail.", "The d shell of Sc is wide enough to take in part of the neighbours' states, so its weight in the filled states and at the Fermi level can be too high."], "caution": "Some of these results are doubtful; see the notes after them.", "structure": {"cell": {"a": 5.013, "b": 8.299, "c": 16.14}, "sites": [["Sc", "8i", 0, 0, 0.3758], ["Cu", "16m", 0, 0.1589, 0.1294], ["Zn", "4a", 0, 0, 0], ["Zn", "8e", 0.25, 0.25, 0], ["Zn", "8f", 0.25, 0.25, 0.25]], "relaxed_in": "r²SCAN", "starting_structure": "a calculated one from the Alexandria database"}, "values": {"filled_shells": {"Sc 3d": {"electrons_per_atom": 2.1, "centre_eV": -1.79, "lower_mark_eV": -5.4, "upper_mark_eV": -0.2}, "Cu 3d": {"electrons_per_atom": 9.8, "centre_eV": -3.34, "lower_mark_eV": -4.1, "upper_mark_eV": -2.6}, "Zn 3d": {"electrons_per_atom": 10.0, "centre_eV": -7.54, "lower_mark_eV": -8.2, "upper_mark_eV": -7.0}}, "states_at_the_fermi_level_per_eV_per_atom": 0.36, "mean_states_per_eV_per_atom_in_ranges_from_the_fermi_level": {"−1.5 to 0 eV": 0.42, "−0.3 to 0 eV": 0.43, "0 to 0.3 eV": 0.33, "0 to 1.5 eV": 0.45}, "shares_at_the_fermi_level_percent": {"Sc 3d": 45, "Cu 3d": 6, "Zn 3d": 1, "the rest": 48}, "states_at_the_fermi_level_per_eV_per_atom_of_its_element": {"Sc 3d": 0.89, "Cu 3d": 0.06, "Zn 3d": 0.007}}, "ground_state": {"method": "r²SCAN", "program": "our DFT code", "energy_above_hull_meV_per_atom": 66, "magnetic_order": "none"}, "notes_on_the_results": {"notes": ["Within 1.5 eV of the Fermi level the density of states, per eV and atom and averaged over about 0.1 eV, is highest (0.80) at +1.35 eV. Within 1.5 eV of the Fermi level it is lowest (0.30) at +0.65 eV.", "The rest of the states lies in shells that aren't named, such as most elements' outer s, or in no orbital, as between the atoms. At the Fermi level it is so large that the named shells are a poor description. Most metals' empty p shells aren't projected on, so their neighbours' counts and shares take in part of that weight."]}, "run_times": {"this_property": ["Our DFT code, r²SCAN single point with density of states (11 atoms, 9×9×9 k-mesh, 16×16×16 k-mesh for the density of states): 56 s on 16 vCPUs (AMD EPYC)."]}}